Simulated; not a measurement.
{"formula": "CaAg3", "space_group": "Pmmn", "property": "optical response and colour of a metal", "method": {"name": "r²SCAN", "program": "dft", "known_error": "In our tests on 21 metals, its reflectance near 633 nm missed the measured one by 4 percentage points in the median, but by 19 to 28 in copper, TiN and AuAl₂, and in an earlier test by 38 in VN."}, "notes": ["The spectrum is that of independent particles, without local fields or spin–orbit coupling. The free electrons' damping isn't calculated, but taken as 0.1 eV. The transitions between bands are smeared by 0.1 eV, and their lifetimes, which would smooth peaks and dips, are left out.", "A reflectance is a flat surface's at normal incidence, and the colour is that of its mirror reflection in daylight. They and ε are means over polarisations. The film is free-standing and has that mean ε, and the sunlight is AM1.5G. The sphere is far smaller than the wavelength, and a value for a range is a mean over photon energy.", "r²SCAN puts the filled d bands of Ag too high, so any transitions from them begin too low, in a true metal by some tenths of an eV.", "The lowest plasmon is taken as the first energy at which ε₁ rises through zero with an ε₂ under 2, or under 5 if that zero is sharp. The strongest peak of energy loss can lie far higher."], "caution": "The crystal's structure or ground state is in some doubt; see the notes after the results.", "structure": {"origin_choice": 2, "cell": {"a": 4.889, "b": 6.168, "c": 5.477}, "sites": [["Ca", "2a", 0.25, 0.25, 0.147], ["Ag", "2b", 0.25, 0.75, 0.216], ["Ag", "4e", 0.25, 0.0075, 0.6536]], "relaxed_in": "r²SCAN", "starting_structure": "a calculated one from the Alexandria database"}, "values": {"unscreened_plasma_energy_of_free_electrons_eV": 5.98, "least_unscreened_plasma_energy_over_polarisations_eV": 5.45, "polarisation_of_plasmon_and_onset": "along a", "lowest_plasmon_eV": 3.59, "interband_onset_eV": null, "width_of_clear_window_above_plasmon_eV": 0.0, "reflectance_percent": {"450 nm": 73, "550 nm": 82, "633 nm": 84, "650 nm": 85}, "permittivity_at_633_nm": {"ε1": -15, "ε2": 5.9}, "interband_ε2": {"0.5 eV": 76, "0.75 eV": 41, "1 eV": 35, "1.25 eV": 20, "1.5 eV": 13, "2 eV": 5.1, "3 eV": 2.2, "5 eV": 4.7}, "plasmonic_quality_−ε1/ε2_at_633_nm": 2.6, "colour_CIELAB": {"L*": 92, "a*": -1, "b*": 6, "C*": 6}, "sunlight_absorbed_by_an_opaque_piece_percent": 19, "daylight_through_a_10_nm_film_percent": 49, "width_of_hyperbolic_range_eV": 0.0, "absorption_of_a_small_sphere_in_water_um2_per_um3": {"400 to 700 nm": 47, "700 to 1350 nm": 2.3}, "mean_interband_ε2_from_800_to_2500_nm": 33}, "ground_state": {"method": "r²SCAN", "program": "dft", "energy_above_hull_meV_per_atom": 43, "magnetic_order": "none"}, "notes_on_the_results": {"notes": ["The free electrons' plasma energy is 5.98 eV (6.5 along a, 5.9 along b and 5.4 along c). The plasmon is given for light polarised along a, where the crystal conducts best. With the transitions between bands, the lowest plasmon lies at 3.59 eV, where that polarisation's ε₁ rises through zero and ε₂, with the free electrons' part, is 1.7. By axis, the lowest plasmons are: 3.59 eV along a, none under 8 eV (a zero at 4.15 eV is too damped) along b and none under 8 eV (a zero at 3.87 eV is too damped) along c.", "Up to 8 eV, the mean ε₂ of the transitions between bands has a local peak of 4.7 at 5.0 eV. For light polarised along a, the ε₂ of the transitions between bands is already over 1 at 0.3 eV, the lowest energy that is looked at, so no onset is given. It is over 1 at the plasmon, so no clear window, in which it would stay under 1, opens there.", "At 633 nm, depending on the polarisation, it reflects 87% along a, 86% along b and 79% along c, a contrast of 8 points.", "Between 0.5 and 5 eV, a small sphere of it in water absorbs with its most prominent peak at 3.08 eV, where its cross-section for each volume is 136 μm² per μm³ and ε is −2.7 + 1.8i for the polarisation that absorbs most. The sphere's plasmon needs ε₁ near −3.5 and a small ε₂.", "From 7.19 eV to 8 eV, the highest that is looked at, ε₁ is negative for one polarisation and positive for another, and that is the widest of several such stretches. But to count as hyperbolic it has to be larger in size than ε₂ in both, and no such range is 0.05 eV wide. Within that stretch it comes nearest at 7.76 eV, where ε is −0.47 + 2.0i along a, −0.02 + 2.2i along b and 0.27 + 2.3i along c.", "The remaining notes are on the crystal's structure and ground state.", "Another structure of this formula, one from Alexandria in space group R-3m, lies 26 meV per atom below the crystal."]}, "run_times": {"this_property": ["r²SCAN single point with independent-particle optics (8 atoms, 360 k-points, 180-point k-mesh for the optics, 128 bands, k·p interpolation between the k-points): 1.7 min on 4 vCPUs (AMD EPYC)."]}}